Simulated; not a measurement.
{"formula": "Ba5As2O2", "space_group": "Ima2", "property": "band gap under pressure", "method": {"name": "r²SCAN+rVV10, from cells of slightly less and more volume with the shape and atoms relaxed, at 0 K", "program": "dft", "known_error": "In our tests of r²SCAN on nine mostly stiff crystals without moments, the gap's dE/d ln V was on average 1.0 eV from the measured one and its dE/dP 7 meV per GPa, though a soft crystal's error per GPa can be many times that."}, "notes": ["The remaining notes are on the crystal's structure and ground state.", "The gap in r²SCAN+rVV10 is typically 20 to 30% too narrow, by our tests."], "values": {"gap_slope_with_pressure_meV_per_GPa": 38.4, "gap_slope_with_log_volume_eV": -1.65, "least_direct_gap_slope_with_log_volume_eV": -1.63, "hydrostatic_bulk_modulus_GPa": 43.0}, "structure": {"cell": {"a": 20.949, "b": 7.514, "c": 7.258}, "sites": [["Ba", "4b", 0.25, 0.1224, 0], ["Ba", "8c", 0.0109, 0.2456, 0.1398], ["Ba", "8c", 0.1413, 0.5526, 0.9161], ["As", "8c", 0.1092, 0.5158, 0.3832], ["O", "4a", 0, 0, 0.3949], ["O", "4b", 0.25, 0.0694, 0.3518]], "relaxed_in": "r²SCAN+rVV10", "starting_structure": "a calculated one from the Open Quantum Materials Database"}, "ground_state": {"method": "r²SCAN+rVV10", "program": "dft", "energy_above_hull_meV_per_atom": 21, "band_gap_eV": 1.33, "magnetic_order": "none"}, "notes_on_the_results": {"notes": ["With 2% less and more volume (steps of 0.02 in ln V), and the shape and atoms relaxed, the pressure changes by +0.90 and −0.82 GPa, which is a bulk modulus of 43.0 GPa. Each 1% of volume changes a by 0.32%, b by 0.32% and c by 0.36%.", "The r²SCAN+rVV10 gap changes by +32 meV when squeezed and by −34 meV when stretched, so dE/d ln V is −1.65 eV and dE/dP is 38.4 meV per GPa.", "The least direct gap changes by +32 meV when squeezed and by −33 meV when stretched, so its dE/d ln V is −1.63 eV and its dE/dP is 37.9 meV per GPa."]}, "run_times": {"this_property": ["r²SCAN+rVV10 relaxation in a fixed cell, 6 runs (18 atoms, 75 k-points): from 17 s (1 step) to 38 s (5 steps) on 16 vCPUs (AMD EPYC), summing to 3.0 min.", "r²SCAN+rVV10 single point with band energies, 3 runs (18 atoms, 24 k-points, bands at 23 k-points): 13 to 15 s each on 16 vCPUs (AMD EPYC), summing to 41 s.", "Together these used 58 vCPU-minutes."]}}